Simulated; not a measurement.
{"formula": "NaMoF6", "space_group": "C2/m", "property": "a calculation that gave no result", "of": {"calculation": "magnetocrystalline anisotropy", "settings": {"functional": "r2SCAN", "self-consistent": false}}, "method": {"name": "magnetocrystalline anisotropy, for the crystal as relaxed in r²SCAN+U (U = 2.7 eV on Mo)", "program": "dft"}, "notes": ["The remaining notes are on the crystal's structure and ground state.", "The gap in r²SCAN+U may be too narrow, but a U on Mo or W can also open a gap in a crystal that is really a metal.", "r²SCAN+U can choose the wrong magnetic order, or give one to a crystal that really has none.", "A U can give moments to a compound with one d electron that really has none, as it does the metal SrVO₃, and VO₂, whose ions really pair.", "With a U, an order of the d orbitals can distort a crystal far more than it really does."], "caution": "The crystal's structure or ground state is in some doubt; see the notes after the results.", "structure": {"cell": {"a": 9.71, "b": 5.978, "c": 5.562, "beta": 124.71}, "sites": [["Na", "2a", 0, 0, 0], ["Mo", "2d", 0, 0.5, 0.5], ["F", "4i", 0.2729, 0, 0.1674], ["F", "8j", 0.0498, 0.2724, 0.3276]], "relaxed_in": "r²SCAN+U (U = 2.7 eV on Mo)", "starting_structure": "a calculated one from the Materials Project"}, "ground_state": {"method": "r²SCAN+U", "program": "dft", "energy_above_hull_meV_per_atom": 0, "magnetic_order": "ferromagnetic", "kind_of_order_is_decided_in_this_method": false}, "notes_on_the_results": {"notes": ["The anisotropy is not settled, since second variation couldn't be solved, and self-consistent runs alone aren't made for an order of so low a symmetry. The finest k-mesh has 125 points, with a smearing of 0.05 eV.", "The remaining notes are on the crystal's structure and ground state.", "The crystal's relaxation moved far from the starting structure.", "The crystal's relaxation began in space group Fm-3m with 8 atoms in the primitive cell, and didn't keep that symmetry.", "The magnetic order is undecided, since the lowest states are too close to rank with confidence."]}, "run_times": {"this_calculation": ["r²SCAN single point with force-theorem magnetic anisotropy, stopped by an error (8 atoms, 4×4×4 k-mesh, spin-polarised): 12 s on 16 vCPUs (AMD EPYC).", "r²SCAN single point, 2 runs (8 atoms, spin-polarised): 15 s (4×4×4 k-mesh) and 20 s (5×5×5 k-mesh) on 4 vCPUs (AMD EPYC).", "pymatgen, Ewald sums of magnetic dipoles: 1 s on 4 vCPUs (AMD EPYC).", "Together these used 5.6 vCPU-minutes."]}}